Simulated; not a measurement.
{"formula": "ZnGa2O4", "space_group": "Imma", "property": "point defect", "of": {"defect": "Zn vacancy"}, "method": {"name": "HSE06 supercell at one k-point, with the atoms held where r²SCAN left them after a search in PBEsol, and corrected for its size", "program": "VASP 6.6.1, with our DFT code for the band gap and the permittivities, and pydefect 0.10.1 for the correction", "known_error": "This sort of defect wasn't checked systematically, but donors' levels deeper than 0.1 eV were 0.3 eV from measured ones on average, and anion vacancies' 0.5 eV; it binds localised holes less deeply than our study in r²SCAN, by up to 2 eV in the widest gaps."}, "notes": ["Charges from +2 to −2 were calculated, in a supercell of 84 atoms whose images lie 10.2 Å apart. There, at one mean-value k-point, away from Γ, VASP relaxed 30 defect structures with PBEsol, and then, with r²SCAN, the best at each charge that the defect held. A relaxation stops, often at its first step in the second functional, once it is predicted to gain under 4 meV more in the first or 8 meV in the second, and that gain is counted. One that runs out of steps may have up to 50 meV left. The size correction (after Kumagai and Oba) uses a static permittivity of 10.8 to 11.9 by axis.", "At a charge of 0 or above, the vacancy's holes can bond the anions around it in many ways. So further starting structures brought those anions together, or moved one towards the empty site. The most promising new structures, if any, were also relaxed in r²SCAN, and count where it finds them clearly lower. A still lower one isn't ruled out.", "The remaining notes are on the crystal's structure and ground state.", "The gap of an oxide of Zn, Cd, In or tetravalent Sn in r²SCAN is often half the real one."], "caution": "Some of these results are doubtful; see the notes after them.", "values": {"host_band_gap_eV": 3.36, "stable_charges": [0, -2], "further_charges_may_be_stable": true, "transition_levels": [{"charges": "0/-2", "above_valence_band_eV": 0.99, "below_conduction_band_eV": 2.37}]}, "structure": {"cell": {"a": 5.811, "b": 5.934, "c": 8.328}, "sites": [["Zn", "4c", 0.25, 0.25, 0.25], ["Ga", "4a", 0, 0, 0], ["Ga", "4e", 0, 0.25, 0.6347], ["O", "8h", 0, 0.005, 0.2354], ["O", "8i", 0.2352, 0.25, 0.9979]], "relaxed_in": "r²SCAN", "starting_structure": "a guess, made by putting other elements into another crystal's structure, and relaxing or resizing it with learned potentials"}, "ground_state": {"method": "r²SCAN", "program": "our DFT code", "energy_above_hull_meV_per_atom": 57, "magnetic_order": "none"}, "notes_on_the_results": {"notes": ["VASP then ran HSE06 on four of the defect's structures and on the perfect cell, with the atoms held. Those are the states that were stable in r²SCAN or might become so, and the hybrid hasn't tested any other charge. The valence-band top is the perfect cell's highest level, moved by r²SCAN's step from its k-point to the true top, and the gap of 3.4 eV is HSE06's by our DFT code.", "As the Fermi level rises through the gap, the defect's charge goes from 0 to −2. (0/−2) lies 0.99 eV above the valence-band top and 2.37 eV below the conduction-band bottom. It takes more than one electron at once, but there the charge −1 lies 0.08 eV higher, so near that a negative U isn't shown. No positive state was found to be stable in the gap (though the crossing (+2/0) lies only 0.04 eV inside the valence band).", "Counting from the valence-band top, the study from r²SCAN's energies, in the same gap, has (0/−1) unsettled at 0.70 eV; (−1/−2) at 1.19 eV. That study's energy at a charge of −1 isn't plain r²SCAN's, whose self-interaction tends to spread a carrier. The trapped hole's energy is taken from its orbital, as calculated in the same structure without that carrier.", "At a charge of −2, its 6 nearest O (at first 2.06 to 2.10 Å away) move about 0.1 Å outwards. At a charge of 0, its 6 nearest O (at first 2.06 to 2.10 Å away) move by up to 0.1 Å outwards and 0.3 Å inwards, and two O have formed a bond of 1.51 Å.", "At a charge of +2, HSE06 leaves a force of 1.6 eV/Å, net of any in the perfect cell, on an atom of a localised state that misses being stable by 0.08 eV, so that state might gain up to some tenths of an eV by relaxing. With self-interaction taken out, the study in r²SCAN traps a hole 1.19 eV from the valence-band top, at a charge of −1. Methods can differ by half an eV or more on such a carrier, even on one structure.", "The study in r²SCAN has these doubts, which the hybrid hasn't tested. With the Fermi level at the valence-band top, Ga on Zn's site and a distant vacancy of Ga together cost 3.4 eV less, so there this vacancy may turn into such a pair.", "HSE06 often makes so wide a gap too narrow, by a few tenths of an eV or, in the widest, by over 2 eV, so levels may lie further from one edge or both than is given, and one just inside the true gap may be missed.", "The remaining notes are on the crystal's structure and ground state.", "The crystal lies 57 meV per atom above another structure of this formula, one from the Materials Project in space group Fd-3m."]}, "run_times": {"this_property": ["Our DFT code, r²SCAN single point (14 atoms, 4×4×4 k-mesh): 8 s on 4 vCPUs (AMD EPYC).", "Our DFT code, HSE06 single point (14 atoms, 4×4×4 k-mesh): 16 s on 16 vCPUs (AMD EPYC).", "Our DFT code, r²SCAN single point with band energies (14 atoms, 5×5×5 k-mesh, bands at 4 k-points): 12 s on 4 vCPUs (AMD EPYC).", "Our DFT code, r²SCAN DFPT Γ-point phonons, permittivity and Born charges with their ground state (14 atoms, 5×5×5 k-mesh, further k-points of its own for the field's response): 43 s on 16 vCPUs (AMD EPYC).", "pydefect, finite-size charge corrections, 34 runs: 2 to 4 s each on 4 vCPUs, summing to 90 s.", "Its runs, timed or not, include those on the perfect crystal, and the semilocal search for the defect's structures."]}}